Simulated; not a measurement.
{"formula": "CsFeUN3", "space_group": "P2_1/m", "property": "effective masses", "method": {"name": "r²SCAN without spin–orbit coupling or phonons, as the bare bands' conductivity masses, averaged over each edge's carriers at 300 K", "program": "The DFT code and BoltzTraP2 26.3.1"}, "notes": ["A carrier's mass is the harmonic mean over directions.", "The distance to the next band is the least at one k-point, among the states within 0.1 eV of the edge.", "The masses are averaged over magnetic domains.", "The moments are held in their order, which a real crystal may have lost at 300 K. Another order, even of nearly the same energy, can halve or double a heavy mass.", "Values are capped at 50 mₑ. A heavier mass is only rough, and the interpolation's noise can make it far too light.", "In reality an actinide's 5f bands are much changed by spin–orbit coupling and by correlation, which are left out, so the figures for any edge that is made of them are only a rough guide.", "The remaining notes are on the crystal's structure and ground state.", "A partly filled 5f shell has several states in r²SCAN, and a calculation can end in one that is up to 0.1 eV per atom above the lowest, with another gap and another ranking of the magnetic orders. In our tests against measurement, r²SCAN bound U₂N₃ too strongly, by 0.12 to 0.15 eV per atom, though it had UN's formation energy right.", "The ground state's moments on uranium are the spins alone, without the orbital moments that spin–orbit coupling brings. The real moments on uranium, and their order, may be quite different, or they may vanish.", "r²SCAN puts the filled 5f levels of uranium too high and the empty ones too low, so the real gap may be much wider than r²SCAN's.", "The ground state's two gaps alone don't show whether spin–orbit coupling has inverted the bands.", "With spin–orbit coupling a gap in r²SCAN is usually too narrow, unless the bands are inverted, so it needn't be nearer the real one than the gap without.", "r²SCAN can choose the wrong magnetic order, or give one to a crystal that really has none."], "caution": "Some of these results are doubtful; see the notes after them.", "structure": {"cell": {"a": 8.315, "b": 3.536, "c": 8.503, "beta": 111.03}, "sites": [["Cs", "2e", 0.2193, 0.25, 0.244], ["Fe", "2e", 0.0746, 0.25, 0.6013], ["U", "2e", 0.667, 0.25, 0.1515], ["N", "2e", 0.1685, 0.25, 0.8433], ["N", "2e", 0.5072, 0.25, 0.8751], ["N", "2e", 0.8415, 0.25, 0.4331]], "relaxed_in": "r²SCAN", "starting_structure": "a calculated one from the Alexandria database"}, "values": {"electron_mass_mₑ": 13, "electron_masses_by_direction_mₑ": {"along b": 7.2, "at 15° from the normal to the ab plane": 16, "at 15° from a": 38}, "electron_density_of_states_mass_mₑ": 10, "effective_density_of_conduction_states_at_300_K_per_cm3": 8e+20, "distance_to_the_next_conduction_band_of_its_spin_eV": 0.01, "hole_mass_mₑ": 1.8, "hole_masses_by_direction_mₑ": {"along b": 0.62, "at 11° from [101]": 45, "at 13° from [10−1]": "over 50"}, "hole_density_of_states_mass_mₑ": 6.4, "effective_density_of_valence_states_at_300_K_per_cm3": 4.1e+20, "distance_to_the_next_valence_band_of_its_spin_eV": 0.06}, "ground_state": {"method": "r²SCAN", "program": "dft", "energy_above_hull_meV_per_atom": 22, "magnetic_order": "antiferromagnetic"}, "notes_on_the_results": {"notes": ["Holes: 0.62 mₑ along b, 44.9 at 11° from [101] and 190 at 13° from [10−1], with a harmonic mean of 1.84. Their density-of-states mass, with all bands and valleys, is 6.40 mₑ. At the edge's own wavevector, the next band of its spin lies 0.14 eV lower. Among the states within 0.1 eV of the edge, that vertical distance falls to about 0.06 eV.", "The gap of these bands, 0.36 eV, is well under HSE06's, 1.48, so their edges may be other states than the real ones, or have other shapes.", "The real crystal may be a metal, without these band edges.", "The magnetic cell is twice as large as the crystal's primitive cell. That folds the bands, so the next band can be the same one, brought from another wavevector.", "The remaining notes are on the crystal's structure and ground state.", "In its magnetic order, a distortion shifts atoms by up to 0.08 Å, which is averaged out in the structure that is given."], "on_the_method": {"known_error": "We have no test on magnets or on bands as narrow as its electrons', whose masses depend strongly on the functional, and whose real carriers often hop as small polarons."}}, "run_times": {"this_property": ["r²SCAN single point with band energies, 5 runs (24 atoms, 96 k-points, spin-polarised): from 3.1 min (bands at 61 k-points) to 7.7 min (bands at 276 k-points) on 16 vCPUs (Intel Xeon), summing to 27 min.", "BoltzTraP2, band interpolation and Boltzmann transport (24 atoms, 22 bands, 582 irreducible k-points): 13 s on 4 vCPUs (AMD EPYC).", "Together these used 7.2 vCPU-hours."]}}